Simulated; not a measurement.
{"formula": "Mn4Se5S", "space_group": "C2/m", "property": "magnetic ground state among collinear orders", "method": {"name": "r²SCAN", "program": "dft", "known_error": "On metals of V to Ni other than oxides and halides in our tests, it told rightly whether a magnet has a net moment or is an antiferromagnet in 82 of 96, made strong magnets' net moments 14% too large on average, and gave moments to 13 of 22 that have no magnetic order. Its competing phases and elements may have used any of our builds. Put on one zero, their energies agreed within 0.13 meV per atom in nine of ten, but about one magnetic run in fifty ended in another state."}, "notes": ["The moments are spins alone, and a site's is that within a sphere whose radius is about 0.4 of its atom's shortest bond.", "A label such as Mn1 counts that element's sites, in the structure's order.", "The polarisation is averaged over about 0.1 eV.", "Without a U, r²SCAN can turn an insulating sulfide or selenide with moments into a metal, as r²SCAN did GaV₄S₈ in our tests, though most such metals had no gap in HSE06 either.", "r²SCAN can give a metal moments that are too large, or that the real one lacks, and can choose the wrong order.", "r²SCAN's large moments on Mn made several metals' volumes over 5% too large in our tests."], "caution": "Some of these results are doubtful; see the notes after them.", "values": {"magnetic_order": "ferromagnetic", "kind_of_order_is_decided_in_this_method": true, "net_moment_μB_per_formula_unit": 16.0, "magnetisation_T": 0.89, "site_moments_μB": {"Mn1": 3.74, "Mn2": 4.1, "Se1": -0.06, "Se2": -0.13, "Se3": -0.15, "S": 0.03}, "spin_polarisation_at_fermi_level_percent": 100, "whole_band_gap_of_the_insulating_spin_eV": 0.47, "list_of_orders": [{"order": "parallel spins", "energy_meV_per_magnetic_atom": 0}, {"order": "spins opposed in half of the Mn1–Mn2 pairs at 3.61 Å, all of the Mn2–Mn2 pairs at 3.68 Å, all at 3.72 Å, none at 5.16 Å, none at 5.19 Å and none of the Mn1–Mn1 pairs at 5.23 Å", "energy_meV_per_magnetic_atom": 33}, {"order": "spins opposed in none of the Mn1–Mn2 pairs at 3.61 Å, all of the Mn2–Mn2 pairs at 3.68 Å, none at 3.72 Å, all at 5.16 Å, none at 5.19 Å and none of the Mn1–Mn1 pairs at 5.23 Å", "energy_meV_per_magnetic_atom": 46}, {"order": "spins opposed in none of the Mn1–Mn2 pairs at 3.61 Å, all of the Mn2–Mn2 pairs at 3.68 Å, all at 3.72 Å, all at 5.16 Å, all at 5.19 Å and all of the Mn1–Mn1 pairs at 5.23 Å", "energy_meV_per_magnetic_atom": 179}]}, "structure": {"cell": {"a": 16.07, "b": 3.617, "c": 7.403, "beta": 103.23}, "sites": [["Mn", "4i", 0.167, 0, 0.593], ["Mn", "4i", 0.4969, 0, 0.247], ["Se", "2a", 0, 0, 0], ["Se", "4i", 0.3359, 0, 0.6447], ["Se", "4i", 0.3353, 0, 0.1782], ["S", "2c", 0, 0, 0.5]], "relaxed_in": "r²SCAN", "starting_structure": "a calculated one from the Alexandria database"}, "ground_state": {"method": "r²SCAN", "program": "dft", "energy_above_hull_meV_per_atom": 54}, "notes_on_the_results": {"notes": ["By their coarse meshes of k-points, the list's energies can be several meV off.", "The pairs that Se or S bridges at over 140° are Mn–Se–Mn at 5.16 Å (180°) and 5.26 Å (171°); and Mn–S–Mn at 5.19 Å (180°) and 5.23 Å (180°).", "This is the lowest state found from 25 collinear starts. The list's distances and energies, per Mn, are from rougher runs with fewer k-points, on the structure relaxed from parallel spins. With the two compared states relaxed and with the full k-points, the best other state lies 28 meV per Mn higher. The list leaves out further states, from +52 up.", "It is a half-metal, with its gap in the minority spin."]}}